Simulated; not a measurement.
{"formula": "Ag7Au5", "space_group": "C2/m", "property": "Bader charges", "method": {"name": "r²SCAN, with Bader's analysis of the density", "program": "our DFT code", "known_error": "In our tests on over 100 crystals, our DFT code's and VASP's mean charges of an element differed by 0.01 e in the median, and by about 0.3 e at most, in perchlorates, where our DFT code's match a calculation with all the electrons."}, "notes": ["Sites are numbered by element in the order of the structure's list, and are given only where an element's atoms differ by 0.05 e or more.", "A Bader charge is not an oxidation state: in a salt it's usually smaller, and in an alloy it also counts how the atoms share the space.", "Our own script averages the atoms' charges, and gives any maximum of the density on a bond between two like atoms of a non-metal or metalloid to those atoms.", "Electrons between the atoms, as in an electride, count as an atom's unless the density has a maximum there.", "The values leave out spin–orbit coupling."], "structure": {"cell": {"a": 8.96, "b": 4.846, "c": 10.143, "beta": 107.13}, "sites": [["Ag", "2a", 0, 0, 0], ["Ag", "4i", 0.0837, 0, 0.7503], ["Ag", "4i", 0.1659, 0, 0.4989], ["Ag", "4i", 0.4149, 0, 0.7504], ["Au", "2d", 0, 0.5, 0.5], ["Au", "4i", 0.2513, 0, 0.2533], ["Au", "4i", 0.3338, 0, 0.0028]], "relaxed_in": "r²SCAN", "starting_structure": "a calculated one from the Alexandria database"}, "values": {"mean_charges_e": {"Ag": 0.17, "Au": -0.24}, "charges_of_unlike_sites_e": {"Ag1": 0.22, "Ag2": 0.16, "Ag3": 0.15, "Ag4": 0.18, "Au1": -0.28, "Au2": -0.26, "Au3": -0.2}, "mean_basin_volumes_Å3": {"Ag": 16.3, "Au": 19.3}}, "ground_state": {"method": "r²SCAN", "program": "our DFT code", "energy_above_hull_meV_per_atom": 35, "magnetic_order": "none"}, "notes_on_the_results": {"notes": ["The remaining notes are on the crystal's structure and ground state.", "Another structure of this formula, one from Alexandria in space group Pmm2, lies 11 meV per atom below the crystal."]}, "run_times": {"this_property": ["Our DFT code, r²SCAN single point with Bader charges (12 atoms, 500 k-points): 37 s on 16 vCPUs (Intel Xeon)."]}}